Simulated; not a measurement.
{"material": "amorphous SiO₂/largely crystalline HfO₂ with an oxide layer of 75% P and 25% Nb", "family": "dipole layers between amorphous silica and largely crystalline hafnia", "design": {"dopant": "Nb", "codopant": "P", "share": 75}, "added_cations_1e14_per_cm2": {"Nb": 1.81, "P": 5.44}, "method": "Learned potentials made this structure. NEP89 quenched the two films, and PET-MAD relaxed them, and then, with every mass set to 25 u, melted the middle of the stack at 5000 K, held it at 3200 K for 4.5 ps, cooled it to 1400 K in 9 ps and then to 100 K, and relaxed it. r²SCAN at 500 eV (PAW, Γ point, dipole correction) then relaxed it for up to 12 steps, towards 0.12 eV/Å. Atoms tagged 0 stayed where the potentials put them, and those tagged 2 moved as one body. The undoped stacks' and crystalline oxides' values were calculated beforehand in the DFT code, with the same PAW files. A threshold shift is the vacuum step of a blank, which is the same stack with a layer of HfO₂, less this stack's. Each film's order is measured by the strongest Bragg peak of its outermost 12 cations, which is 1 in a perfect crystal. With only that many atoms, even a glass has a sizeable peak by chance. They are mostly atoms that are held during the melt, so either film can be less ordered nearer the layer. A cell counts only if a chain of bonds to oxygen joins the silica to the hafnia. By our own rule, a bond is within 1.25 times the sum of two covalent radii, or 3.1 Å for Ag, Cd, Hg, Tl, Pb, Bi and Po. This test wasn't applied to the blank's cells, or to those of the check against measurements. In trials with P alone, no chain of bonds joined the silica to the hafnia in 3 of 16 cells. The shift of such a cell is that of two separate faces with the oxide between them, and not of a bonded gate stack.", "check_against_measurements": "This method missed its check: for six elements, differences between mean shifts were 0.32 V off, where 0.25 was allowed and predicting no change gives 0.44. That supports a large change's direction, and not its size. The other quantities are unchecked. No measured shift was compared for Nb. No measured shift was compared for P.", "limits": "There is no silicon channel, gate metal or fixed charge, and the layer was put at the interface by hand. The potentials have no explicit long-range electrostatics. PET-MAD's energies favour large dipoles more than r²SCAN's do, so it probably exaggerates differences between layers. The slab's free faces can set its gap. The melt's height is fixed by an assumed volume for each oxide, which the added thickness mostly repeats.", "zero_of_the_shifts": "The blank only adds HfO₂ to HfO₂, which should shift nothing, yet its vacuum step lies 0.26 ± 0.05 V from that of the stack with no layer, for an unknown cause. So the zero of these shifts is unsure by about that much, and those from the blank were mostly more negative than the measured ones.", "threshold_shift_of_all_cells_V": {"mean": -0.595, "standard_error": 0.086, "cells": 114, "mean_from_the_stack_with_no_layer": -0.318}, "r2SCAN": {"vacuum_step_hafnia_less_silica_eV": -0.271, "slab_gap_eV": 3.293, "highest_filled_state_shares": {"O": 0.94, "Si": 0.0, "Hf": 0.05, "Nb": 0.0, "P": 0.0}, "lowest_empty_state_shares": {"O": 0.35, "Si": 0.0, "Hf": 0.07, "Nb": 0.57, "P": 0.0}, "threshold_shift_V": -1.583, "largest_force_left_eV_per_angstrom": 0.119, "dopants": {"Nb": {"effective_coordination_number": 4.29, "oxygen_bond_angstrom": 1.897, "share_of_its_oxygens_on_Si": 0.0, "share_of_its_oxygens_on_Hf": 0.89}, "P": {"effective_coordination_number": 3.92, "oxygen_bond_angstrom": 1.535, "share_of_its_oxygens_on_Si": 0.17, "share_of_its_oxygens_on_Hf": 0.7}}, "strongest_Bragg_peak_of_the_outermost": {"Hf": 1.0, "Si": 0.56}, "fewest_bonds_to_cut_to_part_the_films": 4, "Si_O_Si_bridges": 46, "oxygens_on_one_Si": 4, "O_O_bonds": 0}, "structure_from_the_learned_potentials": {"cell_angstrom": [10.5, 10.5, 30.0], "elements": "O O O O O O O O O O Si O O Si O Si O Si Si Si O O Si O Si Si O O O O O O O O O Si Si Si Si O O O O Si Si Si Si O O O O O O Si O Si Si Si O Si Si O O O Si O O O O O O O Hf O O Hf O O O Hf Hf O Hf O Hf Hf Hf Hf O Hf O O Hf O O O Hf Hf Hf O O O O O O O O O O O O Hf Hf O Hf Hf O O O Hf O O Hf O O O O O Hf O O O O O O Hf O O Hf O O O O Hf O O O O Nb P O O P O O P P O P O Nb O O O O O P O O O O O", "tags": "0000001010011001100101110011100000010111111100110101001010111010101111111112112222111122112121221122222111122212112212111111212121221221221122221111111111111111111111111111", "positions_angstrom": [[5.554, 1.892, 6.09], [6.562, 4.452, 5.581], [10.26, 9.547, 7.527], [0.335, 1.472, 8.646], [4.855, 10.169, 7.454], [3.696, 0.195, 5.113], [9.621, 4.196, 11.452], [0.95, 10.071, 5.2], [1.229, 8.453, 12.236], [6.982, 8.707, 7.555], [5.445, 3.518, 6.384], [3.114, 6.933, 13.184], [5.009, 0.406, 11.678], [2.313, 3.588, 6.017], [0.058, 5.784, 7.792], [3.646, 6.677, 9.247], [2.975, 4.186, 11.536], [0.138, 5.9, 6.178], [1.889, 1.726, 8.249], [4.421, 7.118, 12.251], [4.656, 7.613, 8.359], [2.078, 6.962, 8.893], [1.512, 7.223, 13.219], [7.962, 3.653, 9.444], [2.177, 0.62, 5.573], [10.296, 10.442, 8.855], [7.06, 3.955, 11.887], [2.322, 0.234, 11.881], [8.406, 1.818, 11.38], [8.821, 9.131, 5.496], [3.919, 3.954, 5.926], [5.776, 3.847, 7.974], [0.394, 7.495, 5.828], [2.238, 0.575, 7.182], [6.264, 9.827, 5.314], [5.933, 9.614, 11.433], [7.304, 8.705, 5.941], [3.705, 0.679, 12.55], [0.793, 5.998, 9.182], [0.423, 6.091, 12.759], [8.883, 10.45, 9.627], [6.447, 5.684, 10.018], [3.844, 7.138, 10.759], [2.728, 3.925, 9.907], [7.601, 5.665, 6.024], [6.919, 4.729, 8.778], [8.705, 0.256, 11.227], [5.286, 8.48, 12.384], [7.612, 5.646, 7.646], [3.744, 5.018, 9.206], [9.173, 5.46, 5.577], [10.091, 10.445, 12.004], [2.057, 3.175, 7.565], [10.387, 9.056, 5.984], [0.91, 9.773, 9.879], [5.102, 0.3, 5.97], [6.805, 5.531, 11.629], [5.566, 8.991, 8.32], [1.253, 4.539, 9.714], [1.018, 9.859, 11.502], [8.301, 3.354, 11.018], [7.103, 7.134, 5.487], [5.523, 5.959, 12.495], [1.957, 2.213, 5.151], [9.757, 5.804, 11.652], [1.336, 4.87, 5.667], [5.857, 9.343, 9.847], [8.219, 6.316, 11.966], [3.795, 2.276, 12.715], [10.241, 6.551, 10.281], [2.754, 2.284, 9.603], [7.479, 9.888, 11.805], [1.493, 3.272, 15.29], [8.082, 4.488, 19.988], [6.438, 7.127, 19.042], [1.276, 7.203, 23.354], [6.088, 3.238, 17.0], [8.296, 6.704, 21.291], [8.275, 5.838, 24.83], [10.026, 4.538, 24.459], [4.778, 1.954, 23.357], [4.778, 5.835, 24.826], [9.891, 5.54, 20.71], [8.308, 1.778, 21.24], [1.552, 2.789, 19.315], [8.447, 6.885, 17.661], [6.524, 9.787, 24.456], [6.528, 4.542, 24.457], [1.96, 1.134, 15.219], [4.683, 8.265, 19.596], [6.524, 8.314, 23.064], [1.229, 6.81, 21.032], [1.275, 1.952, 23.358], [10.438, 9.021, 19.915], [1.274, 8.643, 24.879], [8.274, 0.585, 24.834], [4.126, 2.957, 17.659], [9.625, 0.302, 20.847], [10.024, 9.789, 24.457], [3.026, 3.064, 23.073], [10.026, 3.064, 23.071], [8.272, 8.644, 24.876], [4.779, 3.395, 24.884], [0.778, 9.14, 17.663], [1.264, 1.39, 20.943], [5.743, 4.79, 18.871], [4.891, 4.562, 21.246], [4.772, 0.585, 24.829], [10.026, 8.314, 23.067], [3.026, 8.316, 23.067], [3.143, 1.44, 18.972], [8.275, 7.202, 23.352], [3.133, 5.274, 20.802], [7.968, 9.815, 20.648], [4.775, 7.203, 23.352], [3.027, 4.538, 24.459], [1.126, 4.24, 20.721], [1.276, 5.834, 24.828], [3.476, 9.87, 16.38], [6.468, 5.713, 20.737], [6.771, 6.367, 16.511], [10.002, 6.527, 18.966], [1.481, 7.649, 19.115], [9.939, 0.569, 18.77], [8.276, 3.395, 24.884], [4.884, 7.098, 21.249], [10.023, 5.786, 22.872], [10.061, 3.026, 15.876], [8.276, 1.952, 23.359], [3.342, 6.614, 19.254], [1.275, 3.392, 24.887], [3.018, 0.537, 22.873], [4.696, 1.689, 21.326], [3.026, 5.787, 22.873], [10.021, 0.536, 22.874], [3.228, 0.441, 20.696], [4.775, 8.643, 24.88], [6.523, 0.537, 22.873], [6.495, 0.644, 20.809], [2.769, 9.113, 19.769], [1.272, 0.584, 24.831], [6.527, 5.787, 22.869], [6.528, 3.065, 23.07], [3.024, 9.79, 24.457], [10.491, 3.62, 18.351], [9.795, 6.965, 16.194], [4.09, 4.854, 16.736], [4.991, 9.77, 20.852], [5.25, 6.05, 17.443], [0.78, 6.626, 15.967], [3.102, 4.165, 14.141], [3.869, 0.054, 14.054], [9.485, 3.435, 17.216], [5.254, 9.864, 18.236], [3.191, 3.906, 19.288], [4.953, 9.306, 16.844], [10.067, 9.565, 18.456], [8.776, 8.892, 17.953], [2.756, 3.417, 12.87], [1.23, 7.576, 14.794], [7.102, 3.318, 18.506], [1.637, 6.798, 17.197], [2.167, 2.998, 17.119], [4.282, 1.668, 16.008], [6.217, 1.917, 19.251], [5.939, 9.365, 15.776], [3.361, 0.617, 15.428], [8.536, 2.309, 17.674], [0.923, 5.209, 15.452], [4.432, 7.85, 17.281], [8.588, 4.693, 17.249], [1.354, 2.885, 13.121]]}, "structure_after_r2SCAN": {"cell_angstrom": [10.5, 10.5, 30.0], "elements": "O O O O O O O O O O Si O O Si O Si O Si Si Si O O Si O Si Si O O O O O O O O O Si Si Si Si O O O O Si Si Si Si O O O O O O Si O Si Si Si O Si Si O O O Si O O O O O O O Hf O O Hf O O O Hf Hf O Hf O Hf Hf Hf Hf O Hf O O Hf O O O Hf Hf Hf O O O O O O O O O O O O Hf Hf O Hf Hf O O O Hf O O Hf O O O O O Hf O O O O O O Hf O O Hf O O O O Hf O O O O Nb P O O P O O P P O P O Nb O O O O O P O O O O O", "tags": "0000001010011001100101110011100000010111111100110101001010111010101111111112112222111122112121221122222111122212112212111111212121221221221122221111111111111111111111111111", "positions_angstrom": [[5.554, 1.892, 6.09], [6.562, 4.452, 5.581], [10.26, 9.547, 7.527], [0.335, 1.472, 8.646], [4.855, 10.169, 7.454], [3.696, 0.195, 5.113], [9.621, 4.252, 11.441], [0.95, 10.071, 5.2], [1.247, 8.522, 12.277], [6.982, 8.707, 7.555], [5.445, 3.518, 6.384], [3.103, 6.989, 13.218], [4.963, 0.475, 11.65], [2.313, 3.588, 6.017], [0.058, 5.784, 7.792], [3.643, 6.686, 9.256], [2.928, 4.228, 11.543], [0.138, 5.9, 6.178], [1.889, 1.726, 8.249], [4.396, 7.172, 12.258], [4.656, 7.613, 8.359], [2.084, 6.969, 8.869], [1.495, 7.272, 13.244], [7.965, 3.669, 9.446], [2.177, 0.62, 5.573], [10.296, 10.442, 8.855], [7.068, 4.009, 11.888], [2.285, 0.315, 11.818], [8.421, 1.863, 11.368], [8.821, 9.131, 5.496], [3.919, 3.954, 5.926], [5.776, 3.847, 7.974], [0.394, 7.495, 5.828], [2.238, 0.575, 7.182], [6.264, 9.827, 5.314], [5.896, 9.683, 11.423], [7.304, 8.705, 5.941], [3.655, 0.748, 12.523], [0.798, 6.015, 9.175], [0.427, 6.144, 12.734], [8.876, 10.472, 9.619], [6.44, 5.698, 10.006], [3.803, 7.163, 10.769], [2.717, 3.941, 9.917], [7.601, 5.665, 6.024], [6.919, 4.729, 8.778], [8.687, 0.298, 11.214], [5.238, 8.551, 12.364], [7.612, 5.646, 7.646], [3.746, 5.029, 9.222], [9.173, 5.46, 5.577], [10.068, 10.473, 11.991], [2.057, 3.175, 7.565], [10.387, 9.056, 5.984], [0.891, 9.759, 9.88], [5.102, 0.3, 5.97], [6.802, 5.58, 11.62], [5.566, 8.991, 8.32], [1.248, 4.554, 9.697], [1.0, 9.895, 11.501], [8.306, 3.401, 11.025], [7.103, 7.134, 5.487], [5.521, 6.029, 12.475], [1.957, 2.213, 5.151], [9.754, 5.859, 11.638], [1.336, 4.87, 5.667], [5.839, 9.379, 9.841], [8.216, 6.374, 11.937], [3.731, 2.338, 12.739], [10.252, 6.593, 10.264], [2.747, 2.298, 9.602], [7.44, 9.962, 11.799], [1.294, 3.286, 15.26], [7.852, 4.528, 19.967], [6.209, 7.163, 18.994], [1.023, 7.239, 23.339], [5.882, 3.321, 16.981], [8.043, 6.747, 21.277], [8.022, 5.874, 24.815], [9.773, 4.574, 24.444], [4.525, 1.99, 23.342], [4.525, 5.871, 24.812], [9.636, 5.598, 20.693], [8.066, 1.834, 21.208], [1.303, 2.827, 19.303], [8.236, 6.96, 17.597], [6.271, 9.823, 24.441], [6.275, 4.578, 24.442], [1.805, 1.155, 15.127], [4.448, 8.292, 19.546], [6.271, 8.35, 23.05], [0.955, 6.853, 21.011], [1.022, 1.988, 23.344], [10.198, 9.078, 19.888], [1.021, 8.679, 24.864], [8.02, 0.621, 24.819], [3.918, 2.95, 17.678], [9.387, 0.364, 20.826], [9.77, 9.825, 24.442], [2.774, 3.1, 23.058], [9.773, 3.1, 23.056], [8.02, 8.68, 24.862], [4.526, 3.43, 24.869], [0.575, 9.193, 17.648], [1.024, 1.438, 20.94], [5.529, 4.821, 18.868], [4.643, 4.613, 21.222], [4.519, 0.621, 24.814], [9.773, 8.35, 23.052], [2.772, 8.352, 23.052], [2.892, 1.469, 18.966], [8.022, 7.238, 23.337], [2.885, 5.298, 20.786], [7.732, 9.884, 20.61], [4.522, 7.239, 23.338], [2.774, 4.574, 24.444], [0.862, 4.274, 20.697], [1.023, 5.87, 24.813], [3.253, 9.843, 16.281], [6.222, 5.764, 20.719], [6.56, 6.396, 16.457], [9.729, 6.583, 18.936], [1.242, 7.695, 19.111], [9.746, 0.632, 18.742], [8.023, 3.431, 24.869], [4.663, 7.159, 21.22], [9.77, 5.822, 22.857], [9.853, 3.085, 15.832], [8.023, 1.988, 23.344], [3.089, 6.648, 19.26], [1.022, 3.428, 24.872], [2.765, 0.572, 22.858], [4.449, 1.725, 21.31], [2.773, 5.823, 22.858], [9.768, 0.572, 22.859], [2.985, 0.471, 20.685], [4.522, 8.679, 24.865], [6.27, 0.573, 22.858], [6.253, 0.707, 20.791], [2.532, 9.148, 19.76], [1.02, 0.62, 24.816], [6.274, 5.823, 22.854], [6.275, 3.101, 23.055], [2.771, 9.826, 24.442], [10.294, 3.691, 18.284], [9.611, 7.008, 16.132], [3.866, 4.85, 16.746], [4.768, 9.827, 20.758], [5.054, 6.042, 17.404], [0.598, 6.651, 15.952], [2.947, 4.208, 14.146], [3.77, 0.097, 14.016], [9.269, 3.495, 17.172], [5.019, 9.858, 18.134], [2.942, 3.932, 19.266], [4.711, 9.249, 16.768], [9.861, 9.629, 18.425], [8.576, 8.969, 17.891], [2.655, 3.453, 12.869], [1.133, 7.599, 14.807], [6.886, 3.354, 18.489], [1.404, 6.807, 17.216], [1.966, 2.995, 17.066], [4.096, 1.654, 16.025], [5.936, 1.966, 19.205], [5.697, 9.248, 15.697], [3.194, 0.625, 15.378], [8.331, 2.364, 17.633], [0.749, 5.236, 15.428], [4.169, 7.822, 17.244], [8.37, 4.746, 17.207], [1.252, 2.908, 13.044]]}, "notes_on_the_results": {"note": "This is one small cell. Its step scatters from cell to cell by 0.6 to 1.2 V, depending on the layer, so only the mean of many is a prediction. A state's shares are as the DFT code divides it among the atoms, and another division would give other shares. In 30 of the 114 cells in the mean, cutting 3 bonds or fewer would part the two films. The other 84 have a mean shift of −0.62 ± 0.10 V."}, "run_times": ["melt and quench of 2 cells with the learned potential PET-MAD, 64 runs (172 atoms): 2,128 to 6,033 s each on 4 vCPUs (AMD EPYC, Intel Xeon).", "r²SCAN relaxation, 127 runs (172 atoms): 105 to 955 s each on 16 vCPUs (AMD EPYC, Intel Xeon).", "HSE06 single point, 3 runs (172 atoms): 422 to 523 s each on 16 vCPUs (AMD EPYC, Intel Xeon)."]}